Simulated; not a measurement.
{"formula": "SrP3", "space_group": "C2/m", "property": "point defect", "of": {"defect": "N on P's site", "site": ["P", "8j", 0.1513, 0.2476, 0.987]}, "method": {"name": "HSE06 supercell at one k-point, with the atoms held where r²SCAN left them after a search in PBEsol, and corrected for its size", "program": "VASP 6.6.1, with our DFT code for the band gap and the permittivities, and pydefect 0.10.1 for the correction"}, "notes": ["An electron that might trap itself beside it wasn't sought. Only the nearest neighbours are listed, so longer bonds may be left out."], "structure": {"cell": {"a": 11.533, "b": 7.442, "c": 8.612, "beta": 103.82}, "sites": [["Sr", "4i", 0.0423, 0, 0.2401], ["Sr", "4i", 0.2933, 0, 0.7234], ["P", "4i", 0.3275, 0, 0.3396], ["P", "4i", 0.4154, 0, 0.1338], ["P", "8j", 0.0976, 0.263, 0.5235], ["P", "8j", 0.1513, 0.2476, 0.987]], "relaxed_in": "r²SCAN", "starting_structure": "a calculated one from the Materials Project"}, "values": {"host_band_gap_eV": 0.97, "stable_charges": [0], "transition_levels": []}, "ground_state": {"method": "r²SCAN", "program": "our DFT code", "energy_above_hull_meV_per_atom": 0, "magnetic_order": "none"}, "notes_on_the_results": {"notes": ["Charges from +2 to −2 were calculated, in a supercell of 48 atoms whose images lie 9.9 Å apart. There, at one mean-value k-point, away from Γ, VASP relaxed 21 defect structures with PBEsol, and then, with r²SCAN, the best at each charge that the defect held. A relaxation stops, often at its first step in the second functional, once it is predicted to gain under 4 meV more in the first or 8 meV in the second, and that gain is counted. One that runs out of steps may have up to 50 meV left. The size correction (after Kumagai and Oba) uses a static permittivity of 12.3 to 17.6 by axis. Of three sites it is on the one that is lowest at a charge of 0, by 0.17 and 0.44 eV in PBEsol. Its other charges were started only there, and on another site its levels may differ. Of the four sites that P has, only three were calculated.", "VASP then ran HSE06 on two of the defect's structures and on the perfect cell, with the atoms held. Those are the states that were stable in r²SCAN or might become so, and the hybrid hasn't tested any other charge. The valence-band top is the perfect cell's highest level, moved by r²SCAN's step from its k-point to the true top, and the gap of 1.0 eV is HSE06's by our DFT code.", "The defect is neutral at every Fermi level, with no level found in the gap. No positive state was found to be stable in the gap (though the crossing (+1/0) lies only 0.03 eV inside the valence band). No negative state was found to be stable in the gap.", "Counting from the valence-band top, the study from r²SCAN's energies, in the same gap, has no level in the gap.", "At a charge of 0, it has 2 P at 1.68 to 1.77 Å, where P had 2 P at 2.20 to 2.23 Å, and lies 0.4 Å off the site.", "The remaining notes are on the crystal's structure and ground state.", "At its size, the gap in r²SCAN is typically 20 to 40% too narrow, by our tests, and can be under half the real one."], "on_the_method": {"known_error": "This sort of defect wasn't checked systematically, but donors' levels deeper than 0.1 eV were 0.3 eV from measured ones on average, and anion vacancies' 0.5 eV."}}, "run_times": {"this_property": ["Our DFT code, r²SCAN single point (16 atoms, 30 k-points): 11 s on 4 vCPUs (AMD EPYC).", "Our DFT code, HSE06 single point with band energies (16 atoms, 48 k-points, bands at 3 k-points): 2.3 min on 16 vCPUs (Intel Xeon).", "Our DFT code, r²SCAN single point with band energies (16 atoms, 75 k-points, bands at 4 k-points): 8 s on 4 vCPUs (AMD EPYC).", "Our DFT code, r²SCAN DFPT Γ-point phonons, permittivity and Born charges with their ground state (16 atoms, 128 k-points, further k-points of its own for the field's response): 3.6 min on 16 vCPUs (AMD EPYC).", "pydefect, finite-size charge corrections, 20 runs: 2 to 4 s each on 4 vCPUs (AMD EPYC), summing to 46 s.", "Its runs, timed or not, include those on the perfect crystal, and the semilocal search for the defect's structures."]}}